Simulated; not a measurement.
{"formula": "ErSi", "space_group": "Cmcm", "property": "a structure, formation energy and energy above competing phases from up to four learned potentials", "method": {"name": "a look by learned potentials, starting from the crystal as relaxed in r²SCAN", "program": "UPET 0.3.1; MACE 0.3.16; ASE 3.30", "run_in": "the learned potential PET-OMat", "as_run": ["Learned potentials relaxed the crystal again, with its symmetry kept, so the structure and all values here come from their relaxations and not from DFT's. They give no moments and no gap. This is PET-OMat's structure."], "in_general": "Up to four learned potentials, and not DFT, relax the crystal, its elements and its likeliest competing phases: PET-MAD 1.6 and PET-OMATPES, which learned r²SCAN, and PET-OMat and MACE-MPA-0, which learned PBE. The first that suits it gives the values. None has dispersion or tells magnetic orders apart. For nine in ten dense, nonmagnetic crystals, volume was within 1% of r²SCAN's, and energy above competing phases within 25 meV per atom. ASE relaxes each structure, and our own scripts compare their energies. A gas is taken as a solid, with a fixed correction to r²SCAN's gas in the potentials that learned that functional.", "caveats": ["PET-OMat learned PBE, so this tool's usual accuracy against r²SCAN doesn't hold here. In our tests its volumes were typically 2% larger than r²SCAN's, and its formation energies up to 0.3 eV per atom higher, though most of that cancelled in the energy above competing phases.", "Our PAW files hold the 4f electrons of Er in the core, as those of a trivalent ion, so its 4f moments and levels are left out unless a method treats that shell by name."]}, "notes": ["potential | learned from | space group | volume (Å³ per atom) | formation energy (eV per atom) | height above the lowest mixture (meV per atom) | height above the formula's lowest other listed structure (meV per atom)", "PET-MAD is left out, since it didn't learn Er soundly. PET-OMATPES is left out, since it learned Er with 4f in the valence, where our DFT holds it in the core.", "PET-OMat learned PBE, so this tool's usual accuracy against r²SCAN doesn't hold here. In our tests its volumes were typically 2% larger than r²SCAN's, and its formation energies up to 0.3 eV per atom higher, though most of that cancelled in the energy above competing phases.", "Fixed settings of the potentials' relaxations of a crystal and its competing phases, unless a run says otherwise: BFGS moves the atoms and the cell together, in steps of up to 0.15 Å, until the forces are under 0.003 eV/Å or ten energies in a row lie within 0.04 meV per atom. It stops after 300 steps, or fewer in a cell of over 20 atoms, and has then settled only if its energy moved by under 2 meV per atom in the last fifth of those steps."], "values": {"volume_in_a_learned_potential_at_its_own_relaxed_structure_in_Å³_per_atom": 21.03, "formation_energy_in_a_learned_potential_at_its_own_relaxed_structures_in_eV_per_atom": -0.819, "energy_above_competing_phases_in_a_learned_potential_at_its_own_relaxed_structures_in_meV_per_atom": -67}, "structure": {"cell": {"a": 4.221, "b": 10.402, "c": 3.795}, "sites": [["Er", "4c", 0, 0.1403, 0.25], ["Si", "4c", 0, 0.423, 0.25]], "relaxed_in": "r²SCAN", "starting_structure": "a measured one from the Crystallography Open Database"}, "notes_on_the_results": {"notes": ["Learned potentials relaxed the crystal again, with its symmetry kept, so the structure and all values here come from their relaxations and not from DFT's. They give no moments and no gap. This is PET-OMat's structure.", "Relaxed ErSi: space group Cmcm, 4 atoms in the primitive cell, 21.03 Å³ per atom, 7.71 g/cm³", "{\"group\": \"Cmcm\", \"cell\": {\"a\": 4.236, \"b\": 10.421, \"c\": 3.81}, \"sites\": [[\"Er\", \"4c\", 0, 0.14, 0.25], [\"Si\", \"4c\", 0, 0.4227, 0.25]]}", "Neighbours: Er has 7 Si (4 at 2.92, 1 at 2.95 and 2 at 3.10 Å) and 6 Er (2 at 3.48 and 4 at 3.66 Å). Si has 2 Si at 2.49 Å (100° apart) and 7 Er (4 at 2.92, 1 at 2.95 and 2 at 3.10 Å).", "PET-OMat | PBE | Cmcm | 21.03 | −0.819 | −67 | −1", "MACE-MPA-0 | PBE | Cmcm | 21.17 | −0.833 | −73 | 2", "Each potential's energies are on its own scale. It relaxed the elements too, and the listed phases that were likeliest to compete: 6 compounds of other formulas and 2 other structures of this formula. In PET-OMat the energy above these competing phases is −67 meV per atom, which is the height above the mixture. The crystal lies within 5 meV per atom of the lowest other listed structure in that potential, which counts as a tie.", "In PET-OMat, the lowest mixture is 55% Er₅Si₆ (from Alexandria, space group Cmmm) and 45% Er₅Si₄ (structure by analogy, space group P4_12_12), by atoms. In MACE-MPA-0, it is 55% Er₅Si₆ (from Alexandria, space group Cmmm) and 45% Er₅Si₄ (from the Materials Project, space group Pnma), by atoms. In each potential, the formula's lowest other listed structure is ErSi (from the Materials Project, space group Pnma).", "Relaxing the crystal took 7 steps in PET-OMat and 11 steps in MACE-MPA-0."]}, "run_times": {"this_calculation": ["The learned potentials MACE-MPA-0 and PET-OMat, relaxation in each, 12 runs: from 9 s (2 atoms) to 45 s (36 atoms) on 4 vCPUs, summing to 4.1 min.", "The learned potentials MACE-MPA-0, PET-MAD, PET-OMat and PET-OMATPES, relaxation in each (2 atoms): 22 s on 4 vCPUs (AMD EPYC).", "Together these used 18 vCPU-minutes."]}}